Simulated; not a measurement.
{"formula": "Sr5Au2Sn", "space_group": "I4/mcm", "property": "Mössbauer parameters", "of": {"nucleus": "119Sn"}, "method": {"name": "r²SCAN", "program": "dft", "known_error": "These runs use the DFT code's usual PAW data, as the ground state did."}, "notes": ["The parameters are for atoms at rest. Velocities are for the γ ray of 23.87 keV. The splitting has the sign of eQVzz, for the excited level's tabulated quadrupole moment Q of −132 mb (Stone, IAEA, INDC(NDS)-0833, 2021).", "The hyperfine field rests on the calculated magnetic order, leaves out its orbital and dipolar parts, and isn't given as a value. At Sb in Pd₂MnSb it was 15% too large (Phys. Rev. C 13, OSTI 7362589).", "The isomer shift is against CaSnO₃ or SnO₂, from the density at the nucleus by a straight line that is fitted to the measured shifts of 27 sites. How well it ranks similar crystals hasn't been tested.", "Spin–orbit coupling is left out, which can move the gradients at and beside Au and Sn. In our tests it moved some heavy elements' by next to nothing, and Bi's in Bi₂Se₃ by over half.", "The gradients are those of the magnetic state, whose order, uneven filling of the orbitals or slight distortion can give a site a gradient or an asymmetry that the structure's symmetry forbids."], "caution": "The crystal's structure or ground state is in some doubt; see the notes after the results.", "values": {"sites": {"Sn": {"isomer_shift_mm_per_s": 1.89, "quadrupole_splitting_mm_per_s": -0.03, "contact_hyperfine_field_T": null}}}, "structure": {"cell": {"a": 8.432, "c": 15.631}, "sites": [["Sr", "4c", 0, 0, 0], ["Sr", "16l", 0.1742, 0.6742, 0.1399], ["Au", "8h", 0.3794, 0.8794, 0], ["Sn", "4a", 0, 0, 0.25]], "relaxed_in": "r²SCAN", "starting_structure": "a calculated one from the Alexandria database"}, "ground_state": {"method": "r²SCAN", "program": "dft", "energy_above_hull_meV_per_atom": 21, "magnetic_order": "ferromagnetic", "kind_of_order_is_decided_in_this_method": false}, "notes_on_the_results": {"notes": ["At Sn, a coarser mesh of k-points changes the quadrupole splitting by 0.01 mm/s.", "So its gradient, in 10²¹ V/m², isn't given as a value: Vzz = +0.32 along c (towards a neighbouring Sr) and η = 0.", "At Sn the calculation gives a contact hyperfine field of +3.6 T, counted as positive along the crystal's net spin moment.", "The remaining notes are on the crystal's structure and ground state.", "The magnetic order is undecided, since no order with opposed spins was tried. DFT often gives a metal weak moments that the real one lacks, so this one's may not be real."]}, "run_times": {"this_property": ["r²SCAN single point with electric field gradients (16 atoms, 392 k-points, spin-polarised): 85 s on 16 vCPUs (Intel Xeon).", "r²SCAN single point with electric field gradients on a coarser k-mesh as a check (16 atoms, 200 k-points, spin-polarised): 6.5 min on 4 vCPUs (Intel Xeon).", "Together these used 49 vCPU-minutes."]}}